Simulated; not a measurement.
{"formula": "La4Ir", "space_group": "Cmce", "property": "orbital make-up of the electronic states", "method": {"name": "r²SCAN, with Löwdin's projections of the states", "program": "our DFT code", "known_error": "In our tests on 61 crystals, our DFT code and VASP agreed within 0.05 eV on a centre and 1 point on a share nine times in ten, but another choice of orbitals often changes a share by 10 to 60% of itself, and typically moves a centre by 0.1 eV, or by 0.3 for an early metal's d and 0.7 for a metal's p."}, "notes": ["Our DFT code projects the states on free atoms' orbitals, made orthogonal by Löwdin's method, and our own script averages over energy, so counts and shares are approximate.", "A shell's centre is the mean energy of the middle 80% of its filled states, over all its element's atoms, and its marks are the means around their 10% and 90% points. Its count includes its share of the bonds, so a formally empty shell has one too.", "Energies are from the Fermi level, and states are counted down to −12 eV, or −17 for La 5d. A shell may have gaps between its marks, so its centre is a mean and needn't be a level. Weight in a distant band can pull a mark far out, and the centre too.", "Densities of states are of both spins, and are converged to about 5%, except beside narrow peaks and in dips. Those at the Fermi level are averaged over about 0.1 eV, so beside a steep edge they take in its tail.", "The rest of the states lies in shells that aren't named, such as most elements' outer s, or in no orbital, as between the atoms. Most metals' empty p shells aren't projected on, so their neighbours' counts and shares take in part of that weight.", "The d shell of La is wide enough to take in part of the neighbours' states, so its weight in the filled states and at the Fermi level can be too high.", "The f shell of La is empty in the free atom, so its count is mixed in from other states, and its weight in the filled states and at the Fermi level depends much on the projection.", "These states are calculated without spin–orbit coupling, which would split Ir 5d.", "The remaining notes are on the crystal's structure and ground state.", "r²SCAN can give a metal moments that are too large, or that the real one lacks, and can choose the wrong order."], "values": {"filled_shells": {"La 5d": {"electrons_per_atom": 2.1, "centre_eV": -1.44, "lower_mark_eV": -3.4, "upper_mark_eV": -0.2}, "La 4f": {"electrons_per_atom": 0.1, "centre_eV": -1.69, "lower_mark_eV": -3.3, "upper_mark_eV": -0.2}, "Ir 5d": {"electrons_per_atom": 7.9, "centre_eV": -3.06, "lower_mark_eV": -3.4, "upper_mark_eV": -2.3}}, "states_at_the_fermi_level_per_eV_per_atom": 0.99, "mean_states_per_eV_per_atom_in_ranges_from_the_fermi_level": {"−1.5 to 0 eV": 0.99, "−0.3 to 0 eV": 0.99, "0 to 0.3 eV": 1.16, "0 to 1.5 eV": 1.79}, "shares_at_the_fermi_level_percent": {"La 5d": 77, "La 4f": 8, "Ir 5d": 3, "the rest": 11}, "states_at_the_fermi_level_per_eV_per_atom_of_its_element": {"La 5d": 0.96, "La 4f": 0.1, "Ir 5d": 0.15}}, "structure": {"cell": {"a": 8.062, "b": 13.48, "c": 6.639}, "sites": [["La", "8e", 0.25, 0.0887, 0.25], ["La", "8f", 0, 0.1711, 0.74], ["Ir", "4a", 0, 0, 0]], "relaxed_in": "r²SCAN", "starting_structure": "a calculated one from the Alexandria database"}, "ground_state": {"method": "r²SCAN", "program": "our DFT code", "energy_above_hull_meV_per_atom": 55, "magnetic_order": "ferromagnetic", "kind_of_order_is_decided_in_this_method": false}, "notes_on_the_results": {"notes": ["Within 1.5 eV of the Fermi level the density of states, per eV and atom and averaged over about 0.1 eV, is highest (2.90) at the upper end of that range. Within 1.5 eV of the Fermi level it is lowest (0.81) at −0.95 eV."]}, "run_times": {"this_property": ["Our DFT code, r²SCAN single point with density of states (10 atoms, 150 k-points, 10×10×10 k-mesh for the density of states, spin-polarised): 2.9 min on 16 vCPUs (Intel Xeon)."]}}